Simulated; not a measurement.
{"formula": "Cs3GdP2S8", "space_group": "P2_1", "property": "electric field gradients and quadrupole couplings", "method": {"name": "r²SCAN+rVV10", "program": "dft", "known_error": "In our tests on 74 crystals, none a known magnet or with a U, 83 quadrupole couplings lay typically 10% from the measured ones, but small ones can be far off, and in four salts with nearly degenerate d orbitals Fe's Mössbauer splittings were mostly 1.6 to 3 times too large."}, "notes": ["The gradients are for atoms at rest. Vzz is the tensor's principal value of largest size. A coupling is the size of eQVzz/h, for the isotope's tabulated quadrupole moment Q (Stone, IAEA, INDC(NDS)-0833, 2021). A site's number counts its element's sites in the structure's order.", "Spin–orbit coupling is left out, which can move the gradients at and beside Gd. In our tests it moved some heavy elements' by next to nothing, and Bi's in Bi₂Se₃ by over half.", "The gradient at Gd is less sure than the known error says: in our tests on three metals, Gd's was 0.4 to 1.6 times the measured one.", "The gradients are those of the magnetic state, whose order, uneven filling of the orbitals or slight distortion can give a site a gradient or an asymmetry that the structure's symmetry forbids. Where it makes a site's atoms differ, the largest is given. An NQR line leaves out the hyperfine field of that order, which would split it.", "The remaining notes are on the crystal's structure and ground state.", "The gap in r²SCAN+rVV10 is typically 20 to 30% too narrow, by our tests.", "r²SCAN+rVV10 can choose the wrong magnetic order, or give one to a crystal that really has none."], "caution": "Some of these results are doubtful; see the notes after them.", "values": {"sites": {"Cs1": {"Vzz_1e21_V_per_m2": 2.34, "asymmetry": 0.65, "isotope": "133Cs", "quadrupole_coupling_size_MHz": 0.194, "highest_NQR_line_MHz": 0.04}, "Cs2": {"Vzz_1e21_V_per_m2": 4.43, "asymmetry": 0.86, "isotope": "133Cs", "quadrupole_coupling_size_MHz": 0.367, "highest_NQR_line_MHz": 0.072}, "Cs3": {"Vzz_1e21_V_per_m2": -7.7, "asymmetry": 0.61, "isotope": "133Cs", "quadrupole_coupling_size_MHz": 0.638, "highest_NQR_line_MHz": 0.132}, "Gd": {"Vzz_1e21_V_per_m2": -9.27, "asymmetry": 0.21, "isotope": "155Gd", "quadrupole_coupling_size_MHz": 285, "highest_NQR_line_MHz": 143}, "P1": {"Vzz_1e21_V_per_m2": -1.3, "asymmetry": 0.17}, "P2": {"Vzz_1e21_V_per_m2": 0.67, "asymmetry": 0.36}, "S1": {"Vzz_1e21_V_per_m2": 18.8, "asymmetry": 0.09, "Vzz_axis": "towards a neighbouring P", "isotope": "33S", "quadrupole_coupling_size_MHz": 31.5, "highest_NQR_line_MHz": 15.8}, "S2": {"Vzz_1e21_V_per_m2": 17.1, "asymmetry": 0.25, "Vzz_axis": "towards a neighbouring P", "isotope": "33S", "quadrupole_coupling_size_MHz": 28.7, "highest_NQR_line_MHz": 14.5}, "S3": {"Vzz_1e21_V_per_m2": 17.2, "asymmetry": 0.36, "Vzz_axis": "towards a neighbouring P", "isotope": "33S", "quadrupole_coupling_size_MHz": 28.9, "highest_NQR_line_MHz": 14.8}, "S4": {"Vzz_1e21_V_per_m2": 18.0, "asymmetry": 0.26, "Vzz_axis": "towards a neighbouring P", "isotope": "33S", "quadrupole_coupling_size_MHz": 30.2, "highest_NQR_line_MHz": 15.3}, "S5": {"Vzz_1e21_V_per_m2": 17.8, "asymmetry": 0.44, "Vzz_axis": "towards a neighbouring P", "isotope": "33S", "quadrupole_coupling_size_MHz": 29.8, "highest_NQR_line_MHz": 15.4}, "S6": {"Vzz_1e21_V_per_m2": 18.2, "asymmetry": 0.12, "Vzz_axis": "towards a neighbouring P", "isotope": "33S", "quadrupole_coupling_size_MHz": 30.5, "highest_NQR_line_MHz": 15.3}, "S7": {"Vzz_1e21_V_per_m2": 17.2, "asymmetry": 0.23, "Vzz_axis": "towards a neighbouring P", "isotope": "33S", "quadrupole_coupling_size_MHz": 28.8, "highest_NQR_line_MHz": 14.5}, "S8": {"Vzz_1e21_V_per_m2": 19.0, "asymmetry": 0.25, "Vzz_axis": "towards a neighbouring P", "isotope": "33S", "quadrupole_coupling_size_MHz": 31.8, "highest_NQR_line_MHz": 16.1}}}, "structure": {"cell": {"a": 9.815, "b": 6.88, "c": 11.68, "beta": 90.17}, "sites": [["Cs", "2a", 0.0984, 0.0001, 0.3417], ["Cs", "2a", 0.1262, 0.5, 0.0799], ["Cs", "2a", 0.3477, 0.504, 0.5535], ["Gd", "2a", 0.3949, 0.9828, 0.8518], ["P", "2a", 0.1433, 0.0037, 0.6882], ["P", "2a", 0.4091, 0.0239, 0.1539], ["S", "2a", 0.0411, 0.5057, 0.387], ["S", "2a", 0.1671, 0.7587, 0.7887], ["S", "2a", 0.173, 0.2397, 0.7936], ["S", "2a", 0.2375, 0.003, 0.055], ["S", "2a", 0.3107, 0.0023, 0.5848], ["S", "2a", 0.4008, 0.26, 0.2605], ["S", "2a", 0.4354, 0.5834, 0.9581], ["S", "2a", 0.4325, 0.777, 0.2487]], "relaxed_in": "r²SCAN+rVV10", "starting_structure": "a guess, made by putting other elements into another crystal's structure, and relaxing or resizing it with learned potentials"}, "ground_state": {"method": "r²SCAN+rVV10", "program": "dft", "energy_above_hull_meV_per_atom": 0, "magnetic_order": "ferromagnetic", "kind_of_order_is_decided_in_this_method": false}, "notes_on_the_results": {"notes": ["Where the asymmetry is near 1, Vzz's sign and axis say little.", "The remaining notes are on the crystal's structure and ground state.", "The magnetic order is undecided, since the lowest states are too close to rank with confidence.", "The gap depends on the order: in r²SCAN+rVV10 and on the same k-points, another state, with opposed spins and no net moment, has a gap that is 0.08 eV wider."]}, "run_times": {"this_property": ["r²SCAN+rVV10 single point with electric field gradients, 3 runs (28 atoms, 48 k-points, spin-polarised): 3.7 to 34 min each on 16 vCPUs (Intel Xeon), summing to 63 min.", "r²SCAN+rVV10 single point, 2 runs (28 atoms, 48 k-points, spin-polarised): 31 to 33 min each on 16 vCPUs (Intel Xeon).", "Together these used 34 vCPU-hours."]}}